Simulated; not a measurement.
{"series": "Fluorite oxides with 4 N on anion sites and 2 anion vacancies, in a cell of 32 formula units, stress-free", "what_changes": "the host", "about": "These values are gathered from the members' own records, and the series may have further members that aren't given here. A pair of members is compared in the methods that have both. The methods disagree on it if two put it in opposite orders, each by more than any stated margin, and it's otherwise too close to tell if one is within that margin. Signs are counted likewise. A percentage is null where the mean size is within the margin. Agreement between methods doesn't show that they're right.", "quantities": [{"quantity": "the monoclinic (P2₁/c) phase's energy over the polar phase's, in meV per formula unit"}, {"quantity": "the tetragonal (P4₂/nmc) phase's energy over the polar phase's, in meV per formula unit"}, {"quantity": "the polar phase's gap, in eV", "methods_and_checks": ["DFT, from structures that the learned potential PET-MAD proposed. Each semilocal functional has its own relaxations, and any other method is a single point on those of r²SCAN+rVV10. The gap counts a defect's level. The nearest checks against measurements follow. The HSE06 gap, against a film of Hf0.5Zr0.5O2: 6% too high on 1 value (mark 10%). This met our marks."], "members": [{"member": "Hf0.5Zr0.5O2", "r²SCAN+rVV10": 3.76, "r²SCAN": 3.76, "PBEsol": 3.29, "LDA": 3.35, "HSE06": 4.71}, {"member": "HfO2", "r²SCAN+rVV10": 3.88, "r²SCAN": 3.88, "PBEsol": 3.41, "LDA": 3.41, "HSE06": 4.83}, {"member": "ZrO2", "note": "Its own record lists a doubt. The cell that is listed as the polar phase is strongly distorted, and lies 26% of the way to the tetragonal phase. Of two searches for the stress-free polar phase, before any neutral vacancy was added, the less distorted cell was kept, which lay 26% of the way to another phase or variant. The other, at 29%, was 15 meV per formula unit lower in r²SCAN+rVV10.", "r²SCAN+rVV10": 3.54, "r²SCAN": 3.56, "PBEsol": 3.13, "LDA": 3.12, "HSE06": 4.48}], "agreement": {"margin": 0.03, "all methods": {"on_each_member's_sign": {"agree": 3, "disagree": 0}, "on_each_pair's_order": {"agree": 3, "disagree": 0}}, "r²SCAN against r²SCAN+rVV10": {"on_each_member's_sign": {"agree": 3, "disagree": 0}, "on_each_pair's_order": {"agree": 3, "disagree": 0}, "mean_difference": 0.00667, "mean_absolute_difference_as_percent_of_the_mean_size": 0.2, "mean_absolute_difference_in_changes_between_members_as_percent_of_their_mean_size": 5.9}, "PBEsol against r²SCAN+rVV10": {"on_each_member's_sign": {"agree": 3, "disagree": 0}, "on_each_pair's_order": {"agree": 3, "disagree": 0}, "mean_difference": -0.45, "mean_absolute_difference_as_percent_of_the_mean_size": 12.1, "mean_absolute_difference_in_changes_between_members_as_percent_of_their_mean_size": 17.6}, "LDA against r²SCAN+rVV10": {"on_each_member's_sign": {"agree": 3, "disagree": 0}, "on_each_pair's_order": {"agree": 3, "disagree": 0}, "mean_difference": -0.433, "mean_absolute_difference_as_percent_of_the_mean_size": 11.6, "mean_absolute_difference_in_changes_between_members_as_percent_of_their_mean_size": 17.6}, "HSE06 against r²SCAN+rVV10": {"on_each_member's_sign": {"agree": 3, "disagree": 0}, "on_each_pair's_order": {"agree": 3, "disagree": 0}, "mean_difference": 0.947, "mean_absolute_difference_as_percent_of_the_mean_size": 25.4, "mean_absolute_difference_in_changes_between_members_as_percent_of_their_mean_size": 2.9}}}, {"quantity": "the barrier on the lowest free path found, in meV per formula unit"}]}